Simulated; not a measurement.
{"formula": "CdInF3", "space_group": "C2/m", "property": "band gap", "method": {"name": "HSE06, without phonons or spin–orbit coupling, but for the values that name the coupling", "program": "dft", "known_error": "In our tests on 31 oxides and halides of Zn, Cd, Ga, In, Ge, Sn or Sb, HSE06's gap was nearly always narrower than the measured one, by 0.55 eV on average."}, "notes": ["HSE06's band edges were sought on its k-mesh, at points where the ground state's bands lie at or near their edges, and where its own levels pointed to a narrower gap. So a place that symmetry doesn't fix is usually taken from those bands, and is only rough.", "Coordinates of k are in the reciprocal axes of the conventional cell."], "values": {"band_gap_eV": 1.49, "gap_type": "indirect", "valence_top_at": "near k = (0, 0.32, 0)", "conduction_bottom_at": "near k = (0.2, 0, −0.47)", "least_direct_gap_eV": 2.28, "least_direct_gap_at": "near k = (0.21, 0, −0.38)", "band_gap_with_spin_orbit_eV": 1.48}, "structure": {"cell": {"a": 13.164, "b": 3.582, "c": 7.438, "beta": 111.46}, "sites": [["Cd", "4i", 0.1238, 0, 0.4272], ["In", "4i", 0.368, 0, 0.0901], ["F", "4i", 0.067, 0, 0.6817], ["F", "4i", 0.2861, 0, 0.3864], ["F", "4i", 0.4363, 0, 0.7693]], "relaxed_in": "r²SCAN+rVV10", "starting_structure": "a calculated one from the Alexandria database"}, "ground_state": {"method": "r²SCAN+rVV10", "program": "dft", "energy_above_hull_meV_per_atom": 56, "band_gap_eV": 0.91, "magnetic_order": "none"}, "notes_on_the_results": {"notes": ["The gap with spin–orbit coupling is HSE06's, less the 0.01 eV that the coupling takes from the gap in r²SCAN on this structure."]}, "run_times": {"this_property": ["HSE06 single point with band energies (10 atoms, 108 k-points, bands at 4 k-points): 28 s on 16 vCPUs (Intel Xeon).", "r²SCAN single point, 2 runs (10 atoms): 7 s (60 k-points) and 14 s (240 k-points) on 4 vCPUs (Intel Xeon).", "r²SCAN single point with band energies, 3 runs (10 atoms, 60 k-points): from 7 s (bands at 25 k-points) to 46 s (bands at 114 k-points) on 4 vCPUs (Intel Xeon), summing to 62 s.", "r²SCAN+SOC single point with band energies (10 atoms, 60 k-points, with a search for the band edges over many further k-points): 12 s on 16 vCPUs (Intel Xeon).", "Together these used 16 vCPU-minutes.", "Of these, the runs added for a study of the band edges with spin–orbit coupling (methods run: r²SCAN, r²SCAN+SOC) used 8.7 vCPU-minutes.", "A calculation may also rest on runs that weren't added for it."]}}